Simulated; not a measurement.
{"formula": "Y3PtSn3", "space_group": "C2/m", "property": "electric field gradients and quadrupole couplings", "method": {"name": "r²SCAN", "program": "dft", "known_error": "These runs use's own PAW data, which differ from the ground state's."}, "notes": ["The gradients are for atoms at rest. Vzz is the tensor's principal value of largest size. A site's number counts its element's sites in the structure's order.", "Spin–orbit coupling is left out, which can move the gradients at and beside Pt and Sn. In our tests it moved some heavy elements' by next to nothing, and Bi's in Bi₂Se₃ by over half.", "We haven't compared a gradient at Pt with measurement, so the known error doesn't cover it."], "caution": "Some of these results are doubtful; see the notes after them.", "values": {"sites": {"Y1": {"Vzz_1e21_V_per_m2": -3.23, "asymmetry": 0.9}, "Y2": {"Vzz_1e21_V_per_m2": 1.84, "asymmetry": 0.5}, "Y3": {"Vzz_1e21_V_per_m2": 1.81, "asymmetry": 0.12}, "Pt": {"Vzz_1e21_V_per_m2": 11.8, "asymmetry": 0.83, "Vzz_axis": "towards a neighbouring Sn"}, "Sn1": {"Vzz_1e21_V_per_m2": 18.3, "asymmetry": 0.05}, "Sn2": {"Vzz_1e21_V_per_m2": -13.2, "asymmetry": 0.22}, "Sn3": {"Vzz_1e21_V_per_m2": 12.1, "asymmetry": 0.63}}}, "structure": {"cell": {"a": 11.121, "b": 4.505, "c": 14.937, "beta": 109.59}, "sites": [["Y", "4i", 0.0235, 0, 0.3791], ["Y", "4i", 0.0974, 0, 0.9232], ["Y", "4i", 0.2384, 0, 0.2356], ["Pt", "4i", 0.2546, 0, 0.6177], ["Sn", "4i", 0.3553, 0, 0.465], ["Sn", "4i", 0.3703, 0, 0.9237], ["Sn", "4i", 0.4782, 0, 0.7667]], "relaxed_in": "r²SCAN", "starting_structure": "a calculated one from the Alexandria database"}, "ground_state": {"method": "r²SCAN", "program": "dft", "energy_above_hull_meV_per_atom": 27, "magnetic_order": "none"}, "notes_on_the_results": {"notes": ["By Löwdin's projections in the DFT code, Pt's d orbitals hold 9.04 electrons, and dxy + dx²−y² − (dxz + dyz)/2 − dz² is −0.02, with z along the axis of Vzz. These counts move charge from anions to cations, so they compare only between sites with like neighbours, and to about 0.03 electron. A positive imbalance makes Vzz more positive, but uneven p orbitals, which aren't counted, often outweigh it.", "The gradient at Pt is what is left of large parts that cancel.", "At Y1, Y2, Y3, Sn1, Sn2 and Sn3, a coarser mesh of k-points may change the gradient by up to a quarter, or by 0.04 × 10²¹ V/m² where it is small.", "Where the asymmetry is near 1, Vzz's sign and axis say little."]}, "run_times": {"this_property": ["r²SCAN single point with electric field gradients (14 atoms, 576 k-points): 66 s on 16 vCPUs (Intel Xeon).", "r²SCAN single point with electric field gradients on a coarser k-mesh as a check (14 atoms, 288 k-points): 3.0 min on 4 vCPUs (Intel Xeon).", "r²SCAN single point (14 atoms, 288 k-points): 26 s on 16 vCPUs (AMD EPYC).", "Together these used 36 vCPU-minutes."]}}